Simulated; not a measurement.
{"formula": "La3Mg4Ni4", "space_group": "Immm", "property": "optical response and colour of a metal", "method": {"name": "r²SCAN", "program": "dft", "known_error": "In our tests on 21 metals, its reflectance near 633 nm missed the measured one by 4 percentage points in the median, but by 19 to 28 in copper, TiN and AuAl₂, and in an earlier test by 38 in VN."}, "notes": ["The spectrum is that of independent particles, without local fields or spin–orbit coupling. The free electrons' damping isn't calculated, but taken as 0.1 eV. The transitions between bands are smeared by 0.1 eV, and their lifetimes, which would smooth peaks and dips, are left out.", "A reflectance is a flat surface's at normal incidence, and the colour is that of its mirror reflection in daylight. They and ε are means over polarisations. The film is free-standing and has that mean ε, and the sunlight is AM1.5G. The sphere is far smaller than the wavelength, and a value for a range is a mean over photon energy.", "r²SCAN misplaces the f levels of La, so the transitions from or to them are unreliable.", "The lowest plasmon is taken as the first energy at which ε₁ rises through zero with an ε₂ under 2, or under 5 if that zero is sharp. The strongest peak of energy loss can lie far higher. Over 8 eV ε₁ often grazes zero, so the plasmon can be many eV wide, and another zero could have counted. Its energy hasn't been tested against measurement."], "values": {"unscreened_plasma_energy_of_free_electrons_eV": 3.04, "least_unscreened_plasma_energy_over_polarisations_eV": 2.69, "polarisation_of_plasmon_and_onset": "along a", "lowest_plasmon_eV": 11.64, "interband_onset_eV": null, "reflectance_percent": {"450 nm": 58, "550 nm": 59, "633 nm": 61, "650 nm": 61}, "permittivity_at_633_nm": {"ε1": -7.2, "ε2": 20}, "interband_ε2": {"0.5 eV": 106, "0.75 eV": 65, "1 eV": 44, "1.25 eV": 29, "1.5 eV": 25, "2 eV": 19, "3 eV": 10, "5 eV": 3.7}, "plasmonic_quality_−ε1/ε2_at_633_nm": 0.37, "colour_CIELAB": {"L*": 82, "a*": 1, "b*": 2, "C*": 2}, "sunlight_absorbed_by_an_opaque_piece_percent": 35, "daylight_through_a_10_nm_film_percent": 25, "width_of_hyperbolic_range_eV": 0.0, "absorption_of_a_small_sphere_in_water_um2_per_um3": {"400 to 700 nm": 18, "700 to 1350 nm": 4.9}, "mean_interband_ε2_from_800_to_2500_nm": 49}, "structure": {"cell": {"a": 3.793, "b": 8.156, "c": 14.947}, "sites": [["La", "2a", 0, 0, 0], ["La", "4j", 0.5, 0, 0.3876], ["Mg", "8l", 0, 0.315, 0.3226], ["Ni", "4h", 0, 0.2224, 0.5], ["Ni", "4i", 0, 0, 0.2462]], "relaxed_in": "r²SCAN", "starting_structure": "a calculated one from the Alexandria database"}, "ground_state": {"method": "r²SCAN", "program": "dft", "energy_above_hull_meV_per_atom": 53, "magnetic_order": "none"}, "notes_on_the_results": {"notes": ["The free electrons' plasma energy is 3.04 eV (3.5 along a, 2.8 along b and 2.7 along c). The plasmon is given for light polarised along a, where the crystal conducts best. With the transitions between bands, the lowest plasmon lies at 11.64 eV, where that polarisation's ε₁ rises through zero and ε₂, with the free electrons' part, is 0.54.", "For light polarised along a, the ε₂ of the transitions between bands is already over 1 at 0.3 eV, the lowest energy that is looked at, so no onset is given. A clear window, in which it stays under 1 just above the plasmon, is looked for only where the plasmon lies under 5 eV.", "At 633 nm, depending on the polarisation, it reflects 63% along a, 62% along b and 59% along c, a contrast of 4 points.", "The absorption of a small sphere of it in water has no strong, clear peak between 0.5 and 5 eV, but rises to 137 μm² per μm³ by 5 eV. The sphere's plasmon needs ε₁ near −3.5 and a small ε₂."]}, "run_times": {"this_property": ["r²SCAN single point with independent-particle optics (11 atoms, 288 k-points, 144-point k-mesh for the optics, 197 bands, k·p interpolation between the k-points): 4.1 min on 4 vCPUs (AMD EPYC)."]}}